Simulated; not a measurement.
{"formula": "YScTe3", "space_group": "P2_1/m", "property": "surface energy and band edges", "of": {"face": "(1 0 -1)", "termination": "Te, with Te at 0.24 Å and Sc at 0.43 Å beneath it as cut"}, "method": {"name": "r²SCAN+rVV10 on a slab, with HSE06 for the band edges that are marked so", "program": "dft", "known_error": "In our tests on ten faces, ionisation energies were on average 0.4 eV off in HSE06 and 0.8 in r²SCAN, and up to 1.1 and 1.7 too low (MgO), and seven faces' affinities 0.3 and 0.4 eV off on average, and up to 0.9 and 1.2; the surface energy is untested."}, "notes": ["The cut breaks 4.0 Sc–Te (2.96 Å) bonds per nm², for the two new faces together.", "The slab is bare and stoichiometric. A learned potential (PET-OMat) chose its cut and starting positions, from which r²SCAN+rVV10 relaxed it, with its middle held. A reconstruction may have been missed.", "The remaining notes are on the crystal's structure and ground state.", "Without spin–orbit coupling, a narrow gap in r²SCAN+rVV10 of a compound of Sb, Te, Hg or Tl can be too wide as well as too narrow.", "With spin–orbit coupling a gap in r²SCAN+rVV10 is usually too narrow, so it needn't be nearer the real one than the gap without."], "structure": {"cell": {"a": 7.252, "b": 4.233, "c": 10.797, "beta": 101.26}, "sites": [["Y", "2e", 0.1396, 0.25, 0.1485], ["Sc", "2e", 0.2701, 0.25, 0.5111], ["Te", "2e", 0.5319, 0.25, 0.3365], ["Te", "2e", 0.7403, 0.25, 0.0103], ["Te", "2e", 0.9571, 0.25, 0.6504]], "relaxed_in": "r²SCAN+rVV10", "starting_structure": "a calculated one from the Alexandria database", "slab": {"atoms": 30, "thickness_A": 19.6, "surface_cell": {"a": 4.23, "b": 11.77, "gamma": 90.0}}}, "values": {"surface_energy_J_per_m2": 0.31, "ionisation_energy_eV": 5.32, "electron_affinity_eV": 4.66, "ionisation_energy_hse06_eV": 5.46, "electron_affinity_hse06_eV": 4.41, "gap_at_face_eV": 0.66, "tensile_surface_stress_averaged_over_directions_N_per_m": 0.4, "outer_atoms_move_out_from_slab_middle_A": {"Te": 0.06}}, "ground_state": {"method": "r²SCAN+rVV10", "program": "dft", "energy_above_hull_meV_per_atom": 42, "magnetic_order": "none"}, "notes_on_the_results": {"notes": ["The values leave out spin–orbit coupling, which takes the crystal's gap from 0.66 to 0.42 eV, and can move both band edges."]}, "run_times": {"this_property": ["The learned potential PET-OMat, first guess at the structure, which DFT may not use (10 atoms): 8 s on 4 vCPUs (Intel Xeon).", "The learned potential PET-OMat, screening and relaxations of candidate slabs, 3 runs (at most 128 atoms): from 31 s (1 face) to 1.8 min (13 faces) on 16 vCPUs, summing to 3.6 min.", "r²SCAN+rVV10 relaxation in a fixed cell, 8 runs (cell with vacuum): from 25 s (10 atoms, 24 k-points, 8 steps) to 3.2 min (50 atoms, 12 k-points, 6 steps) on 16 vCPUs (Intel Xeon), summing to 11 min.", "r²SCAN+rVV10 single point, 8 runs: from 22 s (10 atoms, 126 k-points) to 70 s (50 atoms, 14 k-points, cell with vacuum) on 16 vCPUs (Intel Xeon), summing to 5.1 min.", "r²SCAN+rVV10 single point, 7 runs: from 28 s (10 atoms, 112 k-points) to 80 s (20 atoms, 8 k-points, cell with vacuum) on 4 vCPUs (Intel Xeon), summing to 5.5 min.", "r²SCAN+rVV10 single point with band energies, 4 runs (cell with vacuum): from 44 s (20 atoms, 28 k-points, bands at 26 k-points) to 2.5 min (50 atoms, 14 k-points, bands at 21 k-points) on 16 vCPUs (Intel Xeon), summing to 6.5 min.", "r²SCAN+rVV10 single point with band energies, 2 runs (10 atoms, bands at 1 k-point): 18 s (48 k-points) and 38 s (70 k-points) on 4 vCPUs (Intel Xeon).", "HSE06 single point with band energies (10 atoms, 48 k-points, bands at 2 k-points): 35 s on 16 vCPUs (Intel Xeon).", "HSE06 single point, 4 runs (cell with vacuum): from 29 s (10 atoms, 12 k-points) to 1.7 min (30 atoms, 4 k-points) on 16 vCPUs (Intel Xeon), summing to 5.3 min.", "Together these used 8.9 vCPU-hours.", "These runs were for 4 cuts of its faces together."]}}